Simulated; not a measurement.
{"formula": "Ba2CuHgO4", "space_group": "P4/mmm", "property": "lattice thermal conductivity", "of": {"temperature_K": 600}, "method": {"name": "the phonons' Boltzmann equation with three-phonon, four-phonon and isotope scattering but none by spins, and wave-like tunnelling between branches, on forces from r²SCAN", "program": "The DFT code, phono3py 4.13 and FourPhonon 1.3, with our own scripts for the force constants", "known_error": "In our tests near 300 K, some in PBEsol, crystals that were too anharmonic for this method or had imaginary modes came out at 0.3 to 4 times the measured value."}, "notes": ["The crystal is taken as perfectly ordered, and any mixing of its elements on one kind of site, as in a solid solution, would usually lower the conductivity, and greatly if their masses differ widely.", "The forces are those of the antiferromagnetic state that was calculated, at 0 K. Heat that the spins carry is left out, and so is their scattering of phonons. That scattering would lower the lattice's part, above all where the spins are disordered. In our test at 300 K, MnF₂, MnO and MnTe, and NiO and Fe₂O₃ with a U, came out at 0.7 to 1.4 times their measured conductivities, but Cr₂O₃ at 3.4 times.", "Wavevectors q are in the reciprocal axes of the conventional cell.", "The values leave out spin–orbit coupling.", "The remaining notes are on the crystal's structure and ground state.", "r²SCAN can choose the wrong magnetic order, or give one to a crystal that really has none."], "caution": "Some of these results are doubtful; see the notes after them.", "structure": {"cell": {"a": 3.888, "c": 9.632}, "sites": [["Ba", "2g", 0, 0, 0.196], ["Cu", "1c", 0.5, 0.5, 0], ["Hg", "1d", 0.5, 0.5, 0.5], ["O", "2f", 0, 0.5, 0], ["O", "2h", 0.5, 0.5, 0.2948]], "relaxed_in": "r²SCAN", "starting_structure": "a calculated one from the Materials Project"}, "values": {"conductivity_W_per_m_K": null}, "ground_state": {"method": "r²SCAN", "program": "dft", "energy_above_hull_meV_per_atom": 0, "magnetic_order": "antiferromagnetic"}, "notes_on_the_results": {"notes": ["The conductivity isn't settled, since in displacements as large as thermal motion's at 600 K the cubic forces are 32.8% of the harmonic ones, and we trust force constants of the lattice at rest only up to 30%. The fitted force constants give no imaginary phonon.", "Its phonons' widths are on average 8.2% of their frequencies, where we trust this perturbation theory only up to 8%. The solution itself came to 1.80 W/(m K), as a mean over directions. That and the figures below may be far off, and count as no values. In our tests, crystals that were too anharmonic mostly came out at 0.4 to 0.9 times their measured conductivities, but CuI at 4 times. The force constants were fitted to the forces in 48 randomly displaced supercells, with Born charges found by perturbation theory with PBEsol+U, on the crystal as relaxed in that, with a U of 7 eV on Cu.", "By direction, the solution came to 2.02 W/(m K) in the plane of a and b, and 1.37 along c.", "The heat capacity is 2.19 MJ/(m³ K). In displacements as large as classical thermal motion's, the cubic forces are 33% of the harmonic ones. The strongest bonds set that figure, which says little of a loosely held atom. Over all the modes, most of which carry little heat, the phonons' widths are on average 8.2% of their frequencies. Four-phonon collisions make 18% of the scattering of those that carry the heat.", "Half of the heat is carried by phonons below 43 cm⁻¹, and nine tenths below 266, in a spectrum that reaches 658. Half is carried by free paths of over 8.4 nm, in modes that hold 1.3% of the heat capacity. Half is carried by phonons that are faster than 2.1 km/s, and half by those that live longer than 5.1 ps. These medians follow whichever modes still carry the heat, so more scattering can raise them.", "By frequency, in steps of 50 cm⁻¹ from zero, the shares of the heat are 55, 16, 4, 7, 7, 4, 1, 1 and 1%, with 4% above 450. By branch, counted from the lowest at each wavevector, the first 6 carry 24, 18, 15, 4, 6 and 3%, and the other 18 together 31%.", "These are the 8 modes with the largest shares of the heat on this mesh of 1,125 wavevectors, each with its number of equivalent wavevectors, its frequency, speed and lifetime, and their joint share: branch 3 at q = (1/15, 0, 1/5), ×8, 32 cm⁻¹, 3.5 km/s, 15 ps, 3.9%; branch 1 at q = (1/15, 0, 0), ×4, 8 cm⁻¹, 1.6 km/s, 130 ps, 3.5%; branch 2 at q = (1/15, 0, 1/5), ×8, 21 cm⁻¹, 2.2 km/s, 28 ps, 2.9%; branch 1 at q = (1/15, 0, 1/5), ×8, 18 cm⁻¹, 2.3 km/s, 26 ps, 2.8%; branch 3 at q = (0, 0, 1/5), ×2, 27 cm⁻¹, 3.8 km/s, 26 ps, 2.6%; branch 3 at q = (1/15, 0, 0), ×4, 24 cm⁻¹, 3.8 km/s, 17 ps, 2.6%; branch 2 at q = (1/15, 0, 0), ×4, 15 cm⁻¹, 2.4 km/s, 35 ps, 2.2%; branch 2 at q = (1/15, 0, 2/5), ×8, 31 cm⁻¹, 2.9 km/s, 16 ps, 2.1%. The modes nearest Γ also stand for the longer waves that the mesh misses, so their shares, and those of the lowest frequencies, depend on the mesh. The four-phonon rates are sampled at random, so the lifetime and share of a mode that is scattered mostly that way can be far off.", "It would be 23% higher without four-phonon scattering, the same with one isotope of each element, and 1% lower by relaxation times, which treat every collision as resisting the flow. Tunnelling between modes gives 12% of it, or 0.22 W/(m K), which is left out of the shares of the heat above. Our own correction for the longest sound waves, which phono3py's mesh samples poorly, gives 11% of the conductivity. In grains of 100 nm, whose walls scatter every phonon, it is 1.47 W/(m K), or 82% as much. That includes 0.22 W/(m K) of tunnelling, which was calculated again with the walls' scattering added to the modes' widths. Of the heat in those grains, tunnelling aside, half is carried below 63 cm⁻¹ and nine tenths below 298, and the lowest three branches carry 46%. With tunnelling, the conductivity within such a grain is 1.70 W/(m K) along a, 1.70 along b and 1.02 along c. Tunnelling isn't calculated again for the mean values without four-phonon scattering and with one isotope of each element, but is held at 0.22 W/(m K).", "By the fitted force constants, the lowest optical mode at Γ is 59 cm⁻¹, moving the atoms mostly perpendicular to c, with 62% of its kinetic energy on Hg and 27% on Ba; and the lowest mode of the waves that double the cell, at Z, is 19 cm⁻¹, moving the atoms mostly perpendicular to c, with 69% of its kinetic energy on Ba, 16% on Cu and 15% on O. Under 40 cm⁻¹ the fit can be off by tens of cm⁻¹, and can hide a weak instability. A mode can be low because its atoms are heavy, so these shares needn't show which atom is held most loosely.", "At 600 K its phonons are strongly damped. Heat then also shifts their frequencies, which is left out, and can change the value by a third or more.", "A separate calculation of its harmonic spectrum, by frozen waves, found no imaginary mode at its own wavevectors.", "The remaining notes are on the crystal's structure and ground state.", "Without a U, the gap in r²SCAN of a compound with moments on an open d shell can be several times too narrow."]}, "run_times": {"this_property": ["Drawing of randomly displaced supercells: 1 s on 4 vCPUs (AMD EPYC).", "r²SCAN single point, 52 runs (spin-polarised): from 20 s (80 atoms, 3 k-points) to 87 s (64 atoms, 12 k-points) on 16 vCPUs, summing to 31 min.", "PBEsol+U single point, 6 runs (16 atoms, spin-polarised): from 8 s (25 k-points, light settings) to 21 s (200 k-points) on 4 vCPUs (AMD EPYC), summing to 76 s.", "PBEsol+U search for the lowest filling of the orbitals, 2 runs (16 atoms, 9 k-points, spin-polarised, light settings): 5 to 6 s each on 4 vCPUs (AMD EPYC).", "PBEsol+U relaxation (16 atoms, 64 k-points, spin-polarised, 6 steps): 11 s on 16 vCPUs (AMD EPYC).", "PBEsol+U single point with band energies, 2 runs (16 atoms, 147 k-points, spin-polarised): 11 s (bands at 28 k-points) and 17 s (bands at 60 k-points) on 16 vCPUs (AMD EPYC).", "PBEsol+U single point with band energies (16 atoms, 147 k-points, bands at 10 k-points, spin-polarised): 21 s on 4 vCPUs (AMD EPYC).", "PBEsol+U DFPT permittivity and Born charges with their ground state (16 atoms, 72 k-points, further k-points of its own for the field's response, spin-polarised): 56 s on 16 vCPUs (AMD EPYC).", "phono3py and FourPhonon, phonon Boltzmann transport with three-phonon scattering and randomly sampled four-phonon processes, after a fit of force constants to given forces (8 atoms, 1,125 three-phonon q-points): 1.9 min on 16 vCPUs (Intel Xeon).", "Together these used 9.3 vCPU-hours."]}}